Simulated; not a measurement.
{"formula": "Cs3Tl2NpCl9", "space_group": "P-3m1", "property": "Mössbauer parameters", "of": {"nucleus": "237Np"}, "method": {"name": "r²SCAN", "program": "dft", "known_error": "In our tests its isomer shifts missed 6 measured ones by 6 mm/s on average, of a range of 92."}, "notes": ["The parameters are for atoms at rest. They are calculated with harder PAW data than usual. Velocities are for the γ ray of 59.54 keV. They are calculated without the U, on the structure and in the magnetic order that r²SCAN+U gave. The coupling is eQVzz, for the ground level's tabulated quadrupole moment Q of +3886 mb (Stone, IAEA, INDC(NDS)-0833, 2021).", "The isomer shift is against NpAl₂, from the density at the nucleus by a straight line that is fitted to the measured shifts of 6 sites. So few sites, of which only one is in a metal, make the known error itself unsure. The one of Np(VI) was missed by 16 mm/s when it was left out of the fit. We haven't compared this nucleus's calculated couplings with measured ones.", "Spin–orbit coupling is left out, which can move the gradients at and beside Tl and Np. In our tests it moved some heavy elements' by next to nothing, and Bi's in Bi₂Se₃ by over half.", "The gradients are those of the magnetic state, whose order, uneven filling of the orbitals or slight distortion can give a site a gradient or an asymmetry that the structure's symmetry forbids.", "The remaining notes are on the crystal's structure and ground state.", "The ground state's moments on neptunium are the spins alone, without the orbital moments that spin–orbit coupling brings. The real moments on neptunium, and their order, may be quite different, or they may vanish.", "r²SCAN+U can choose the wrong magnetic order, or give one to a crystal that really has none."], "caution": "The crystal's structure or ground state is in some doubt; see the notes after the results.", "values": {"sites": {"Np": {"isomer_shift_mm_per_s": -4, "quadrupole_coupling_mm_per_s": null}}}, "structure": {"cell": {"a": 8.275, "c": 10.026}, "sites": [["Cs", "1a", 0, 0, 0], ["Cs", "2d", "1/3", "2/3", 0.2618], ["Tl", "2d", "1/3", "2/3", 0.8283], ["Np", "1b", 0, 0, 0.5], ["Cl", "3e", 0.5, 0, 0], ["Cl", "6i", 0.1465, 0.8535, 0.6547]], "relaxed_in": "r²SCAN+U (U = 1 eV on Np)", "starting_structure": "a calculated one from the Alexandria database"}, "ground_state": {"method": "r²SCAN+U", "program": "dft", "energy_above_hull_meV_per_atom": 49, "magnetic_order": "antiferromagnetic"}, "notes_on_the_results": {"notes": ["At Np the calculation gives a quadrupole coupling eQVzz of −14.24 mm/s, from Vzz = −7.28 along c and η = 0, with Vzz in 10²¹ V/m².", "No quadrupole coupling is given as a value, since the f shell may be partly filled, and this calculation can't be relied on for which of its orbitals are filled.", "No hyperfine field is given, since at Np it usually comes mostly from the 5f electrons' orbital moment, which needs spin–orbit coupling.", "The remaining notes are on the crystal's structure and ground state.", "The spins lie 8.3 Å or more apart and hardly couple, so they would be paramagnetic at all but the lowest temperatures.", "The electrons with a U may settle in several states, and this is the lowest that a search found in this cell."]}, "run_times": {"this_property": ["r²SCAN single point, 2 runs (30 atoms, spin-polarised): 47 s (12 k-points) and 2.3 min (36 k-points) on 16 vCPUs (Intel Xeon).", "r²SCAN single point with electric field gradients (30 atoms, 36 k-points, spin-polarised, 800 eV cutoff): 8.0 min on 16 vCPUs (Intel Xeon).", "Together these used 3.0 vCPU-hours."]}}